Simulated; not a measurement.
{"formula": "Rh2SbAs", "space_group": "P2_1/m", "property": "plasma frequency and Fermi velocity", "method": {"name": "r²SCAN", "program": "The DFT code and BoltzTraP2 26.3.1", "known_error": "In our tests on 28 metals, its plasma frequencies missed the measured ones by 13% in the median and were mostly too high, most of all in the magnets Fe and FeSn, at 1.7 and 2.6 times the measured."}, "notes": ["BoltzTraP2 interpolated the bands from 1098 irreducible k-points. The sums over the Fermi surface are at 300 K, without spin–orbit coupling. The plasma frequency is Drude's, unscreened. All electrons are taken to have one mean free path λ, which isn't calculated. Correlations that make electrons heavier are left out."], "structure": {"cell": {"a": 5.825, "b": 3.763, "c": 6.265, "beta": 90.5}, "sites": [["Rh", "2e", 0.0024, 0.25, 0.2141], ["Rh", "2e", 0.4937, 0.25, 0.3173], ["Sb", "2e", 0.2997, 0.25, 0.9077], ["As", "2e", 0.8004, 0.25, 0.5835]], "relaxed_in": "r²SCAN", "starting_structure": "a calculated one from the Open Quantum Materials Database"}, "values": {"plasma_frequency_eV": 3.12, "rms_fermi_velocity_1e5_m_per_s": 3.72, "resistivity_times_mean_free_path_1e-16_ohm_m2": 21.2, "lowest_plasma_frequency_eV": 2.66, "highest_plasma_frequency_eV": 3.55, "resistivity_times_mean_free_path_along_best_axis_1e-16_ohm_m2": 16.6, "resistivity_times_mean_free_path_along_worst_axis_1e-16_ohm_m2": 30.9}, "ground_state": {"method": "r²SCAN", "program": "dft", "energy_above_hull_meV_per_atom": 37, "magnetic_order": "none"}, "notes_on_the_results": {"notes": ["The plasma frequency is 3.55 eV along b, 3.09 along c and 2.66 normal to the bc plane, with a root mean square of 3.12. On their own k-mesh, these sums have 0.46 states per eV and atom at the Fermi level.", "The resistivity times λ is 16.6 × 10⁻¹⁶ Ω m² along b, 20.3 at 7° from the normal to the ab plane and 30.9 at 7° from a, with a harmonic mean of 21.2.", "The remaining notes are on the crystal's structure and ground state.", "Another structure of this formula, one from Alexandria in space group P2_1/c, lies 5 meV per atom below the crystal."]}, "run_times": {"this_property": ["r²SCAN single point with band energies, 5 runs (8 atoms, 320 k-points): from 9 s (bands at 154 k-points) to 22 s (bands at 1,098 k-points) on 16 vCPUs (AMD EPYC), summing to 67 s.", "BoltzTraP2, band interpolation and Boltzmann transport, 3 runs (8 atoms, 4 bands): from 4 s (154 irreducible k-points) to 9 s (1,098 irreducible k-points) on 4 vCPUs (AMD EPYC), summing to 18 s.", "Together these used 19 vCPU-minutes."]}}